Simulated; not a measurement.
{"material": "P-3m1 Ag₂F(01-11) on P2₁3 CoSi(110)", "family": "joints between two conductors", "design": {"substrate": "CoSi", "film": "Ag2F", "fit": 1}, "method": "One abrupt interface between two stoichiometric slabs in vacuum, at 0 K, with the film strained to the substrate. Indices are on the axes of each space group's standard setting. Each crystal was relaxed beforehand in r²SCAN+rVV10 in VASP. The learned potential PET-MAD ranked its faces and endings, and with D3 chose the arrangement, and but for magnetic metals and some other magnets set the film's thinning and inner displacements and each slab's far face, which DFT holds as they are. r²SCAN+rVV10 in our DFT code (PAW, 480 eV, dipole correction) relaxed up to 6 Å on each side of the interface, and the same atoms of each slab alone, for up to three pairs of endings. The values are those of the pair with the highest work of separation less the cost of its two cuts, which is the potential's less what the bare slabs gain in DFT.", "check_against_measurements": {"summary": "The works were compared with published values for 30 pairs. The 6 pairs of solid elements, whose values rest on estimated surface energies, were 0.27 J/m² off (root mean square), but the 24 of a metal on a carbide, nitride or boride, mostly measured as liquid drops and then raised by 28% (the median by which the solid metals' calculated surface energies exceed their liquids' measured surface tensions), were 1.3 J/m² too high on average, and their differences hardly beat predicting none (1.15 against 1.26 J/m²). The work functions of 41 faces, nearly all of elements, were 0.31 eV off, and 0.11 eV too low on average. Works between other compounds, and the distance, are unchecked. About a fifth of the library was added after this comparison: most of its magnets, ordered alloys and semimetals, every crystal of over 24 atoms, and those with Pr, Nd or a noble gas.", "properties": {"work of separation": {"bar": "missed, with an error in a change of 1.18 J/m², against a bar of 0.45 and 1.44 for predicting no change", "least_change_taken_as_resolved": "1.45 J/m²"}, "contact potential": {"bar": "missed, with an error in a change of 0.41 eV, against a bar of 0.30 and 0.82 for predicting no change", "least_change_taken_as_resolved": "0.45 eV"}}}, "warnings": ["Nothing tests how far the two crystals would react in time, or whether this interface could be grown. Other faces, endings or oxygen contents can give very different values."], "substrate": {"formula": "CoSi", "space_group": "P2_13", "lattice_lengths_A": [4.376, 4.376, 4.376], "face": "(110)", "cells_in_the_ending": 1, "outer_planes_before_relaxing": "Si, CoSi at 0.6 Å, Co₂ at 1.4 Å, CoSi at 2.1 Å", "on_the_relaxed_bare_face": "each element's outermost atom lies at a depth of 0.0 Å for Si and 0.6 Å for Co", "bare_work_function_eV": 5.1}, "film": {"formula": "Ag2F", "space_group": "P-3m1", "lattice_lengths_A": [2.97, 2.97, 5.714], "face": "(01-11)", "cells_in_the_ending": 1, "outer_planes_before_relaxing": "Ag₂F, Ag₂F at 2.4 Å", "on_the_relaxed_bare_face": "each element's outermost atom lies at a depth of 0.0 Å for F and 0.2 Å for Ag", "note": "The lattice lengths are the unstrained crystal's, and the bare levels the strained film's.", "bare_work_function_eV": 4.78}, "fit": "3 cells of Ag₂F(01-11) on 2 of CoSi(110), with [10-1-1] along [1-11], in 54.2 Å² and 109 atoms; the film is strained by −1.2% and −1.8% in the plane and +2.1% along its normal", "values": {"work_of_separation_J_per_m2": 1.78, "shortest_distance_across_A": 1.73, "contact_potential_eV": -0.33}, "standard_errors": {}, "definitions": {"work_of_separation_J_per_m2": "The energy to part the interface into two relaxed slabs, with the film still strained.", "shortest_distance_across_A": "The shortest distance between an atom of the substrate and one of the film.", "contact_potential_eV": "The film's work function less the substrate's, on the bare faces that join."}, "search": ["the learned potential PET-MAD, with D3's dispersion, relaxed 32 placings, and has a work of separation of 1.98 J/m² for this one", "CoSi ends, before relaxing and in one cell of its face, in Si, CoSi at 0.6 Å, Co₂ at 1.4 Å, CoSi at 2.1 Å", "Ag₂F ends, before relaxing and in one cell of its face, in Ag₂F, Ag₂F at 2.4 Å"], "other_endings": [], "bonding": "shortest distance across 1.73 Å (F–Si, the film's atom first); contacts within 1.17 times their covalent radii and 0.7 Å of both atoms' shortest: F–Si 1.8 per nm² at 1.73 Å, Ag–Si 14.8 per nm² at 2.43–2.89 Å, Ag–Co 12.9 per nm² at 2.65–3.00 Å", "structure": {"cell_A": [[4.376, 6.188, 0.0], [-4.376, 6.188, 0.0], [0.0, 0.0, 38.4]], "symbols": "Si Co Si Co Co Co Si Si Si Co Si Co Co Co Si Si Si Co Si Co Co Co Si Si Si Co Si Co Co Co Si Si Si Co Si Co Co Co Si Si Si Co Si Co Co Co Si Si Si Co Si Co Co Co Si Si Si Co Si Co Co Co Si Si Ag F Ag Ag F Ag Ag F Ag Ag F Ag Ag F Ag Ag F Ag Ag F Ag Ag F Ag Ag F Ag Ag F Ag Ag F Ag Ag F Ag Ag F Ag Ag F Ag Ag F Ag", "substrate_atoms": 64, "positions_from_the_learned_potential_A": [[-1.73, 6.06, 7.41], [0.48, 5.53, 7.99], [1.74, 3.65, 7.97], [-0.49, 9.35, 8.63], [-2.63, 7.71, 8.8], [2.65, 5.31, 9.55], [-0.4, 7.2, 9.31], [0.41, 4.65, 10.06], [-1.78, 9.26, 10.42], [0.47, 2.43, 11.02], [-2.6, 6.78, 10.99], [-0.47, 6.19, 11.67], [1.73, 4.64, 11.91], [-1.72, 8.39, 12.55], [-0.41, 10.25, 12.54], [0.41, 1.55, 13.12], [-1.78, 6.19, 13.51], [0.46, 5.53, 14.08], [1.78, 3.67, 14.09], [-0.46, 9.28, 14.73], [-2.65, 7.73, 14.97], [2.65, 5.3, 15.6], [-0.41, 7.15, 15.64], [0.39, 4.66, 16.22], [-1.79, 9.29, 16.59], [0.47, 2.43, 17.11], [-2.59, 6.73, 17.26], [-0.46, 6.2, 17.86], [1.68, 4.6, 18.01], [-1.72, 8.4, 18.66], [-0.46, 10.28, 18.67], [0.43, 1.61, 19.17], [2.65, 6.06, 7.41], [-3.89, 5.53, 7.99], [1.74, 9.84, 7.97], [-0.49, 3.16, 8.63], [1.75, 7.71, 8.8], [-1.72, 5.31, 9.55], [-0.4, 1.01, 9.31], [0.41, 10.84, 10.06], [-1.78, 3.07, 10.42], [0.47, 8.62, 11.02], [1.78, 6.78, 10.99], [3.91, 6.19, 11.67], [-2.65, 4.64, 11.91], [2.65, 8.39, 12.55], [-0.41, 4.06, 12.54], [0.41, 7.74, 13.12], [2.6, 6.19, 13.51], [-3.91, 5.53, 14.08], [1.78, 9.86, 14.09], [-0.46, 3.09, 14.73], [1.72, 7.73, 14.97], [-1.72, 5.3, 15.61], [-0.41, 0.96, 15.62], [0.41, 10.84, 16.2], [-1.78, 3.1, 16.57], [0.46, 8.62, 17.11], [1.77, 6.72, 17.25], [3.93, 6.19, 17.78], [-2.68, 4.59, 18.02], [2.67, 8.37, 18.6], [-0.48, 4.13, 18.84], [0.49, 7.81, 19.22], [-0.59, 4.74, 30.77], [-2.04, 6.64, 30.99], [-0.6, 8.52, 30.73], [-2.05, 5.64, 28.41], [-0.58, 7.52, 28.37], [-2.05, 9.45, 28.34], [-0.59, 6.63, 26.03], [-2.05, 8.54, 25.98], [-0.59, 10.47, 25.93], [-1.99, 7.54, 23.65], [-0.57, 9.51, 23.47], [-0.6, 5.21, 23.57], [-0.67, 8.93, 21.18], [1.03, 10.85, 21.28], [-2.07, 6.27, 20.2], [2.33, 4.74, 30.77], [0.87, 6.64, 30.99], [2.32, 8.52, 30.73], [0.87, 5.64, 28.41], [2.33, 7.52, 28.37], [0.86, 9.45, 28.34], [2.33, 6.63, 26.03], [0.87, 8.54, 25.98], [-2.05, 4.28, 25.93], [0.86, 7.62, 23.72], [-1.98, 3.33, 23.39], [2.3, 5.25, 23.61], [2.22, 8.7, 21.2], [-0.29, 4.27, 20.56], [0.62, 6.4, 21.31], [0.87, 10.92, 30.77], [3.79, 6.64, 30.99], [0.86, 2.33, 30.73], [3.79, 5.64, 28.41], [0.88, 1.33, 28.37], [-0.59, 3.26, 28.34], [-3.51, 6.63, 26.03], [-0.59, 2.36, 25.98], [0.87, 4.28, 25.93], [-0.63, 1.36, 23.61], [0.85, 3.28, 23.5], [-3.51, 5.26, 23.5], [0.93, 2.24, 21.45], [2.23, 4.54, 21.41], [3.42, 6.22, 20.46]], "relaxed_positions_A": [[-1.73, 6.06, 7.41], [0.48, 5.53, 7.99], [1.74, 3.65, 7.97], [-0.49, 9.35, 8.63], [-2.63, 7.71, 8.8], [2.65, 5.31, 9.55], [-0.4, 7.2, 9.31], [0.41, 4.65, 10.06], [-1.78, 9.26, 10.42], [0.47, 2.43, 11.02], [-2.6, 6.78, 10.99], [-0.47, 6.19, 11.67], [1.73, 4.64, 11.91], [-1.72, 8.39, 12.55], [-0.41, 10.25, 12.54], [0.41, 1.55, 13.12], [-1.78, 6.19, 13.51], [0.46, 5.53, 14.1], [1.78, 3.67, 14.1], [-0.46, 9.28, 14.74], [-2.65, 7.73, 14.99], [2.65, 5.29, 15.63], [-0.41, 7.15, 15.65], [0.4, 4.66, 16.23], [-1.78, 9.29, 16.6], [0.47, 2.43, 17.14], [-2.58, 6.72, 17.25], [-0.46, 6.2, 17.89], [1.66, 4.58, 18.04], [-1.72, 8.39, 18.69], [-0.47, 10.28, 18.68], [0.43, 1.62, 19.2], [2.65, 6.06, 7.41], [-3.89, 5.53, 7.99], [1.74, 9.84, 7.97], [-0.49, 3.16, 8.63], [1.75, 7.71, 8.8], [-1.72, 5.31, 9.55], [-0.4, 1.01, 9.31], [0.41, 10.84, 10.06], [-1.78, 3.07, 10.42], [0.47, 8.62, 11.02], [1.78, 6.78, 10.99], [3.91, 6.19, 11.67], [-2.65, 4.64, 11.91], [2.65, 8.39, 12.55], [-0.41, 4.06, 12.54], [0.41, 7.74, 13.12], [2.6, 6.19, 13.51], [-3.91, 5.53, 14.09], [1.78, 9.85, 14.1], [-0.46, 3.09, 14.73], [1.72, 7.73, 14.99], [-1.72, 5.29, 15.63], [-0.42, 0.96, 15.64], [0.41, 10.85, 16.22], [-1.78, 3.1, 16.59], [0.46, 8.62, 17.16], [1.78, 6.71, 17.26], [3.91, 6.19, 17.83], [-2.69, 4.58, 18.05], [2.67, 8.39, 18.65], [-0.48, 4.16, 18.88], [0.48, 7.78, 19.25], [-0.59, 4.74, 30.82], [-2.04, 6.64, 31.04], [-0.6, 8.52, 30.78], [-2.05, 5.64, 28.46], [-0.58, 7.52, 28.42], [-2.05, 9.45, 28.39], [-0.59, 6.63, 26.08], [-2.05, 8.55, 26.03], [-0.59, 10.47, 25.98], [-2.01, 7.54, 23.7], [-0.6, 9.5, 23.47], [-0.6, 5.23, 23.63], [-0.68, 8.95, 21.18], [1.03, 10.86, 21.36], [-2.11, 6.29, 20.29], [2.33, 4.74, 30.82], [0.87, 6.64, 31.04], [2.32, 8.52, 30.78], [0.87, 5.64, 28.46], [2.33, 7.52, 28.42], [0.86, 9.45, 28.39], [2.33, 6.63, 26.08], [0.87, 8.55, 26.03], [-2.05, 4.28, 25.98], [0.87, 7.63, 23.81], [-1.99, 3.31, 23.43], [2.3, 5.25, 23.65], [2.21, 8.7, 21.24], [-0.38, 4.32, 20.6], [0.62, 6.43, 21.4], [0.87, 10.92, 30.82], [3.79, 6.64, 31.04], [0.86, 2.34, 30.78], [3.79, 5.64, 28.46], [0.87, 1.33, 28.42], [-0.6, 3.26, 28.39], [-3.51, 6.63, 26.08], [-0.59, 2.36, 26.03], [0.87, 4.28, 25.98], [-0.62, 1.35, 23.69], [0.85, 3.29, 23.55], [-3.51, 5.25, 23.62], [0.89, 2.29, 21.49], [2.17, 4.56, 21.4], [3.48, 6.24, 20.58]], "largest_force_eV_per_A": 0.019}, "run_times": ["structure search with the learned potential PET-MAD and D3 (109 atoms): 254 s on 16 vCPUs (AMD EPYC).", "r²SCAN+rVV10 relaxation of a slab in our DFT code, 3 runs (45 to 109 atoms): 36 to 337 s each on 16 vCPUs (Intel Xeon).", "r²SCAN+rVV10 single point of a slab in our DFT code, 3 runs (45 to 109 atoms): 101 to 443 s each on 16 vCPUs (Intel Xeon)."]}